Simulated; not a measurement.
{"formula": "Ba5Re3O15Br", "space_group": "P6_3cm", "property": "infrared spectrum", "method": {"name": "r²SCAN, from the harmonic vibrations at Γ and the Born charges", "program": "dft", "known_error": "In our tests of r²SCAN on 200 measured infrared and Raman lines of 41 crystals, half of the frequencies were within 1.6% and nine in ten within 7%, soft ones worst, but no intensity was compared with a measurement."}, "notes": ["By symmetry, the optical modes are 24E2, seen in Raman spectra alone; 13A1 + 23E1, seen in both Raman and infrared spectra; and 10A2 + 10B1 + 14B2, seen in neither.", "Only a few kinds of bond are examined in naming a mode's motion, so it may also stretch others.", "The lines are at their harmonic, transverse frequencies. Stability away from Γ wasn't calculated. Intensities are areas, averaged over directions and for a mole of the formula as it's written. A relative one has the largest as 100, and is null where symmetry forbids the line. Brackets give the direction of the field that is absorbed. Only the main shares of the kinetic energy are given.", "The values leave out spin–orbit coupling.", "The remaining notes are on the crystal's structure and ground state.", "The gap in r²SCAN is typically 20 to 30% too narrow, by our tests."], "values": {"infrared_active_lines": 36, "strongest_line_cm-1": 698, "its_intensity_km_per_mol": 5236, "total_intensity_km_per_mol": 14416, "highest_polar_longitudinal_frequency_cm-1": 945, "lines": [{"frequency_cm-1": 41, "symmetry": "E2", "relative_intensity": null, "raman_active": true, "kinetic_energy": "Re 39%, Ba 35%, O 23%"}, {"frequency_cm-1": 51, "symmetry": "E1 (⊥ c)", "relative_intensity": 0, "raman_active": true, "kinetic_energy": "Ba 40%, Re 27%, O 25%"}, {"frequency_cm-1": 53, "symmetry": "A1 (∥ c)", "relative_intensity": 0, "raman_active": true, "kinetic_energy": "Br 88%"}, {"frequency_cm-1": 60, "symmetry": "B2", "relative_intensity": null, "raman_active": false, "kinetic_energy": "Re 47%, Ba 34%, O 19%", "motion": "shifts ReO₅ groups"}, {"frequency_cm-1": 63, "symmetry": "E1 (⊥ c)", "relative_intensity": 0, "raman_active": true, "kinetic_energy": "Ba 45%, Re 38%"}, {"frequency_cm-1": 64, "symmetry": "E2", "relative_intensity": null, "raman_active": true, "kinetic_energy": "Ba 84%"}, {"frequency_cm-1": 65, "symmetry": "B1", "relative_intensity": null, "raman_active": false, "kinetic_energy": "Ba 77%, O 22%"}, {"frequency_cm-1": 68, "symmetry": "A2", "relative_intensity": null, "raman_active": false, "kinetic_energy": "Ba 96%"}, {"frequency_cm-1": 68, "symmetry": "E2", "relative_intensity": null, "raman_active": true, "kinetic_energy": "Re 41%, Ba 39%, O 18%", "motion": "shifts ReO₅ groups"}, {"frequency_cm-1": 71, "symmetry": "A2", "relative_intensity": null, "raman_active": false, "kinetic_energy": "Re 62%, O 23%", "motion": "shifts ReO₅ groups"}, {"frequency_cm-1": 72, "symmetry": "B2", "relative_intensity": null, "raman_active": false, "kinetic_energy": "Ba 64%, O 19%, Re 18%"}, {"frequency_cm-1": 73, "symmetry": "A1 (∥ c)", "relative_intensity": 0, "raman_active": true, "kinetic_energy": "Ba 43%, Re 35%, O 21%"}, {"frequency_cm-1": 73, "symmetry": "B1", "relative_intensity": null, "raman_active": false, "kinetic_energy": "Ba 96%"}, {"frequency_cm-1": 76, "symmetry": "E1 (⊥ c)", "relative_intensity": 0, "raman_active": true, "kinetic_energy": "Ba 82%"}, {"frequency_cm-1": 77, "symmetry": "E2", "relative_intensity": null, "raman_active": true, "kinetic_energy": "Br 75%, Ba 15%"}, {"frequency_cm-1": 86, "symmetry": "E2", "relative_intensity": null, "raman_active": true, "kinetic_energy": "Ba 70%, Re 16%"}, {"frequency_cm-1": 87, "symmetry": "E1 (⊥ c)", "relative_intensity": 2, "raman_active": true, "kinetic_energy": "Ba 65%"}, {"frequency_cm-1": 91, "symmetry": "E1 (⊥ c)", "relative_intensity": 4, "raman_active": true, "kinetic_energy": "Br 66%, Ba 24%"}, {"frequency_cm-1": 92, "symmetry": "A1 (∥ c)", "relative_intensity": 3, "raman_active": true, "kinetic_energy": "Ba 55%, Re 24%, O 16%"}, {"frequency_cm-1": 93, "symmetry": "E2", "relative_intensity": null, "raman_active": true, "kinetic_energy": "Ba 40%, Re 23%, O 22%"}, {"frequency_cm-1": 96, "symmetry": "B2", "relative_intensity": null, "raman_active": false, "kinetic_energy": "Br 45%, Re 25%, Ba 21%"}, {"frequency_cm-1": 97, "symmetry": "E2", "relative_intensity": null, "raman_active": true, "kinetic_energy": "Ba 49%, Re 33%, O 18%"}, {"frequency_cm-1": 103, "symmetry": "B2", "relative_intensity": null, "raman_active": false, "kinetic_energy": "Br 52%, Re 23%, Ba 18%"}, {"frequency_cm-1": 106, "symmetry": "A1 (∥ c)", "relative_intensity": 4, "raman_active": true, "kinetic_energy": "Ba 61%, Re 28%"}, {"frequency_cm-1": 111, "symmetry": "E1 (⊥ c)", "relative_intensity": 4, "raman_active": true, "kinetic_energy": "Ba 60%, O 27%"}, {"frequency_cm-1": 115, "symmetry": "B1", "relative_intensity": null, "raman_active": false, "kinetic_energy": "Re 68%, O 26%", "motion": "shifts ReO₅ groups"}, {"frequency_cm-1": 115, "symmetry": "E2", "relative_intensity": null, "raman_active": true, "kinetic_energy": "Ba 57%, Re 29%"}, {"frequency_cm-1": 117, "symmetry": "A1 (∥ c)", "relative_intensity": 1, "raman_active": true, "kinetic_energy": "Ba 88%"}, {"frequency_cm-1": 117, "symmetry": "E1 (⊥ c)", "relative_intensity": 3, "raman_active": true, "kinetic_energy": "Ba 57%, Re 26%, O 16%"}, {"frequency_cm-1": 119, "symmetry": "B2", "relative_intensity": null, "raman_active": false, "kinetic_energy": "Ba 58%, Re 23%, O 16%"}, {"frequency_cm-1": 120, "symmetry": "E1 (⊥ c)", "relative_intensity": 1, "raman_active": true, "kinetic_energy": "Ba 56%, O 24%, Re 20%"}, {"frequency_cm-1": 129, "symmetry": "E2", "relative_intensity": null, "raman_active": true, "kinetic_energy": "Ba 59%, O 30%"}, {"frequency_cm-1": 134, "symmetry": "A2", "relative_intensity": null, "raman_active": false, "kinetic_energy": "Ba 58%, O 37%"}, {"frequency_cm-1": 135, "symmetry": "E1 (⊥ c)", "relative_intensity": 0, "raman_active": true, "kinetic_energy": "O 63%, Re 24%", "motion": "turns ReO₅ groups"}, {"frequency_cm-1": 139, "symmetry": "B2", "relative_intensity": null, "raman_active": false, "kinetic_energy": "O 45%, Ba 41%"}, {"frequency_cm-1": 143, "symmetry": "B1", "relative_intensity": null, "raman_active": false, "kinetic_energy": "O 81%", "motion": "turns ReO₅ groups"}, {"frequency_cm-1": 149, "symmetry": "B2", "relative_intensity": null, "raman_active": false, "kinetic_energy": "Ba 61%, O 36%"}, {"frequency_cm-1": 150, "symmetry": "E2", "relative_intensity": null, "raman_active": true, "kinetic_energy": "O 60%, Ba 38%"}, {"frequency_cm-1": 155, "symmetry": "A2", "relative_intensity": null, "raman_active": false, "kinetic_energy": "O 71%, Ba 25%", "motion": "bends ReO₅ groups"}, {"frequency_cm-1": 166, "symmetry": "E1 (⊥ c)", "relative_intensity": 4, "raman_active": true, "kinetic_energy": "O 81%", "motion": "turns ReO₅ groups"}, {"frequency_cm-1": 172, "symmetry": "E1 (⊥ c)", "relative_intensity": 0, "raman_active": true, "kinetic_energy": "O 97%", "motion": "bends ReO₅ groups"}, {"frequency_cm-1": 173, "symmetry": "E2", "relative_intensity": null, "raman_active": true, "kinetic_energy": "O 92%", "motion": "turns ReO₅ groups"}, {"frequency_cm-1": 179, "symmetry": "E2", "relative_intensity": null, "raman_active": true, "kinetic_energy": "O 82%", "motion": "turns ReO₅ groups"}, {"frequency_cm-1": 181, "symmetry": "A2", "relative_intensity": null, "raman_active": false, "kinetic_energy": "O 97%", "motion": "turns ReO₅ groups"}, {"frequency_cm-1": 184, "symmetry": "A1 (∥ c)", "relative_intensity": 0, "raman_active": true, "kinetic_energy": "O 83%", "motion": "turns ReO₅ groups"}, {"frequency_cm-1": 195, "symmetry": "B1", "relative_intensity": null, "raman_active": false, "kinetic_energy": "O 95%", "motion": "bends ReO₅ groups"}, {"frequency_cm-1": 208, "symmetry": "E2", "relative_intensity": null, "raman_active": true, "kinetic_energy": "O 97%", "motion": "turns ReO₅ groups"}, {"frequency_cm-1": 210, "symmetry": "B1", "relative_intensity": null, "raman_active": false, "kinetic_energy": "O 97%", "motion": "turns ReO₅ groups"}, {"frequency_cm-1": 212, "symmetry": "A2", "relative_intensity": null, "raman_active": false, "kinetic_energy": "O 95%", "motion": "turns ReO₅ groups"}, {"frequency_cm-1": 213, "symmetry": "E1 (⊥ c)", "relative_intensity": 0, "raman_active": true, "kinetic_energy": "O 97%", "motion": "turns ReO₅ groups"}, {"frequency_cm-1": 338, "symmetry": "E2", "relative_intensity": null, "raman_active": true, "kinetic_energy": "O 96%", "motion": "bends ReO₅ groups"}, {"frequency_cm-1": 340, "symmetry": "E1 (⊥ c)", "relative_intensity": 0, "raman_active": true, "kinetic_energy": "O 96%", "motion": "bends ReO₅ groups"}, {"frequency_cm-1": 342, "symmetry": "A1 (∥ c)", "relative_intensity": 2, "raman_active": true, "kinetic_energy": "O 94%", "motion": "bends ReO₅ groups"}, {"frequency_cm-1": 342, "symmetry": "B1", "relative_intensity": null, "raman_active": false, "kinetic_energy": "O 95%", "motion": "bends ReO₅ groups"}, {"frequency_cm-1": 345, "symmetry": "E1 (⊥ c)", "relative_intensity": 0, "raman_active": true, "kinetic_energy": "O 93%", "motion": "bends ReO₅ groups"}, {"frequency_cm-1": 353, "symmetry": "A2", "relative_intensity": null, "raman_active": false, "kinetic_energy": "O 90%", "motion": "bends ReO₅ groups"}, {"frequency_cm-1": 353, "symmetry": "E2", "relative_intensity": null, "raman_active": true, "kinetic_energy": "O 97%", "motion": "bends ReO₅ groups"}, {"frequency_cm-1": 355, "symmetry": "B2", "relative_intensity": null, "raman_active": false, "kinetic_energy": "O 90%", "motion": "bends ReO₅ groups"}, {"frequency_cm-1": 358, "symmetry": "A1 (∥ c)", "relative_intensity": 11, "raman_active": true, "kinetic_energy": "O 90%", "motion": "bends ReO₅ groups"}, {"frequency_cm-1": 363, "symmetry": "E2", "relative_intensity": null, "raman_active": true, "kinetic_energy": "O 89%", "motion": "bends ReO₅ groups"}, {"frequency_cm-1": 376, "symmetry": "E1 (⊥ c)", "relative_intensity": 47, "raman_active": true, "kinetic_energy": "O 85%, Re 15%", "motion": "bends ReO₅ groups"}, {"frequency_cm-1": 382, "symmetry": "E2", "relative_intensity": null, "raman_active": true, "kinetic_energy": "O 84%, Re 16%", "motion": "bends ReO₅ groups"}, {"frequency_cm-1": 387, "symmetry": "B2", "relative_intensity": null, "raman_active": false, "kinetic_energy": "O 87%", "motion": "bends ReO₅ groups"}, {"frequency_cm-1": 387, "symmetry": "E1 (⊥ c)", "relative_intensity": 5, "raman_active": true, "kinetic_energy": "O 87%", "motion": "bends ReO₅ groups"}, {"frequency_cm-1": 392, "symmetry": "A1 (∥ c)", "relative_intensity": 6, "raman_active": true, "kinetic_energy": "O 84%, Re 15%", "motion": "bends ReO₅ groups"}, {"frequency_cm-1": 396, "symmetry": "E2", "relative_intensity": null, "raman_active": true, "kinetic_energy": "O 86%", "motion": "bends ReO₅ groups"}, {"frequency_cm-1": 415, "symmetry": "A2", "relative_intensity": null, "raman_active": false, "kinetic_energy": "O 93%", "motion": "bends ReO₅ groups"}, {"frequency_cm-1": 420, "symmetry": "E1 (⊥ c)", "relative_intensity": 5, "raman_active": true, "kinetic_energy": "O 91%", "motion": "bends ReO₅ groups"}, {"frequency_cm-1": 424, "symmetry": "B2", "relative_intensity": null, "raman_active": false, "kinetic_energy": "O 93%", "motion": "bends ReO₅ groups"}, {"frequency_cm-1": 436, "symmetry": "B1", "relative_intensity": null, "raman_active": false, "kinetic_energy": "O 94%", "motion": "bends ReO₅ groups"}, {"frequency_cm-1": 536, "symmetry": "E1 (⊥ c)", "relative_intensity": 0, "raman_active": true, "kinetic_energy": "O 100%", "motion": "bends ReO₅ groups"}, {"frequency_cm-1": 541, "symmetry": "B2", "relative_intensity": null, "raman_active": false, "kinetic_energy": "O 100%", "motion": "bends ReO₅ groups"}, {"frequency_cm-1": 542, "symmetry": "E2", "relative_intensity": null, "raman_active": true, "kinetic_energy": "O 100%", "motion": "bends ReO₅ groups"}, {"frequency_cm-1": 547, "symmetry": "A1 (∥ c)", "relative_intensity": 0, "raman_active": true, "kinetic_energy": "O 100%", "motion": "bends ReO₅ groups"}, {"frequency_cm-1": 643, "symmetry": "E1 (⊥ c)", "relative_intensity": 8, "raman_active": true, "kinetic_energy": "O 99%", "motion": "stretches Re–O antisymmetrically"}, {"frequency_cm-1": 649, "symmetry": "B1", "relative_intensity": null, "raman_active": false, "kinetic_energy": "O 100%", "motion": "stretches Re–O antisymmetrically"}, {"frequency_cm-1": 653, "symmetry": "E2", "relative_intensity": null, "raman_active": true, "kinetic_energy": "O 96%", "motion": "stretches Re–O antisymmetrically"}, {"frequency_cm-1": 656, "symmetry": "A2", "relative_intensity": null, "raman_active": false, "kinetic_energy": "O 98%", "motion": "stretches Re–O antisymmetrically"}, {"frequency_cm-1": 687, "symmetry": "E2", "relative_intensity": null, "raman_active": true, "kinetic_energy": "O 93%", "motion": "stretches Re–O antisymmetrically"}, {"frequency_cm-1": 694, "symmetry": "A1 (∥ c)", "relative_intensity": 28, "raman_active": true, "kinetic_energy": "O 91%", "motion": "stretches Re–O antisymmetrically"}, {"frequency_cm-1": 698, "symmetry": "E1 (⊥ c)", "relative_intensity": 100, "raman_active": true, "kinetic_energy": "O 92%", "motion": "stretches Re–O antisymmetrically"}, {"frequency_cm-1": 704, "symmetry": "E2", "relative_intensity": null, "raman_active": true, "kinetic_energy": "O 92%", "motion": "stretches Re–O antisymmetrically"}, {"frequency_cm-1": 707, "symmetry": "B2", "relative_intensity": null, "raman_active": false, "kinetic_energy": "O 90%", "motion": "stretches Re–O antisymmetrically"}, {"frequency_cm-1": 709, "symmetry": "A2", "relative_intensity": null, "raman_active": false, "kinetic_energy": "O 92%", "motion": "stretches Re–O antisymmetrically"}, {"frequency_cm-1": 739, "symmetry": "E1 (⊥ c)", "relative_intensity": 4, "raman_active": true, "kinetic_energy": "O 90%", "motion": "stretches Re–O antisymmetrically"}, {"frequency_cm-1": 774, "symmetry": "B1", "relative_intensity": null, "raman_active": false, "kinetic_energy": "O 89%", "motion": "stretches Re–O antisymmetrically"}, {"frequency_cm-1": 824, "symmetry": "A1 (∥ c)", "relative_intensity": 12, "raman_active": true, "kinetic_energy": "O 93%", "motion": "stretches Re–O"}, {"frequency_cm-1": 825, "symmetry": "E1 (⊥ c)", "relative_intensity": 4, "raman_active": true, "kinetic_energy": "O 93%", "motion": "stretches Re–O"}, {"frequency_cm-1": 834, "symmetry": "E2", "relative_intensity": null, "raman_active": true, "kinetic_energy": "O 94%", "motion": "stretches Re–O"}, {"frequency_cm-1": 838, "symmetry": "B2", "relative_intensity": null, "raman_active": false, "kinetic_energy": "O 94%", "motion": "stretches Re–O"}, {"frequency_cm-1": 933, "symmetry": "E2", "relative_intensity": null, "raman_active": true, "kinetic_energy": "O 95%", "motion": "stretches Re–O"}, {"frequency_cm-1": 934, "symmetry": "E1 (⊥ c)", "relative_intensity": 5, "raman_active": true, "kinetic_energy": "O 95%", "motion": "stretches Re–O"}, {"frequency_cm-1": 935, "symmetry": "A1 (∥ c)", "relative_intensity": 8, "raman_active": true, "kinetic_energy": "O 95%", "motion": "stretches Re–O"}, {"frequency_cm-1": 936, "symmetry": "B2", "relative_intensity": null, "raman_active": false, "kinetic_energy": "O 95%", "motion": "stretches Re–O"}]}, "structure": {"cell": {"a": 11.018, "c": 7.823}, "sites": [["Ba", "4b", "1/3", "2/3", 0], ["Ba", "6c", 0.2672, 0, 0.2403], ["Re", "6c", 0.3923, 0, 0.7947], ["O", "6c", 0.2994, 0, 0.6154], ["O", "12d", 0.1301, 0.5523, 0.2558], ["O", "12d", 0.1311, 0.3903, 0.9348], ["Br", "2a", 0, 0, 0.472]], "relaxed_in": "r²SCAN", "starting_structure": "a measured one from the Crystallography Open Database"}, "ground_state": {"method": "r²SCAN", "program": "dft", "energy_above_hull_meV_per_atom": 0, "magnetic_order": "none"}, "notes_on_the_results": {"notes": ["The Born charges, as means over directions and each element's atoms, are 2.86 for Ba, 4.91 for Re, −1.84 for O and −1.35 for Br. A line's dipole needn't follow from the mean Born charges, since their principal values run from 2.97 to 6.11 for Re and from −3.42 to −0.65 for O."]}, "run_times": {"this_property": ["r²SCAN DFPT Γ-point phonons, permittivity and Born charges with their ground state (48 atoms, 12 k-points, further k-points of its own for the field's response): 4.2 min on 16 vCPUs (Intel Xeon)."]}}